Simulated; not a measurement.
{"formula": "C12H8Cl2FeO4S8", "space_group": "P-1", "property": "relaxed structure and formation energy", "method": {"name": "r²SCAN+rVV10", "program": "dft", "known_error": "On molecular and organic crystals with hydrogen in our tests, none with a Hubbard U, it put 14 formation energies 0.1 eV per atom below their measured enthalpies, and made volumes 5% too small, on average. Its competing phases and elements may have used any of our builds. Put on one zero, their energies agreed within 0.13 meV per atom in nine of ten, but about one magnetic run in fifty ended in another state."}, "notes": ["The hull is built from a list of measured and predicted phases of these elements, in the same method. Most of those were relaxed by a learned potential and then loosely by DFT, which in a few left the potential's cell as it was.", "In our tests the cohesive energies of 22 transition metals missed by 0.4 eV per atom on average, and a compound carries its elements' errors in proportion.", "The formation energy leaves out zero-point energy, which matters with so much hydrogen.", "An organic compound can lie far above the hull and still keep, since its bonds change only over high barriers.", "The groups are judged by their atoms' distances, and leave out bonds to metals.", "A label such as H1 counts that element's sites, in the structure's order.", "Our list of phases has no other structure of this formula, so none was compared.", "Without a U, the gap in r²SCAN+rVV10 of a compound with moments on an open d shell can be several times too narrow.", "r²SCAN+rVV10 can choose the wrong magnetic order, or give one to a crystal that really has none."], "values": {"formation_energy_eV_per_atom": -0.248, "energy_above_hull_meV_per_atom": 231, "cohesive_energy_eV_per_atom": 4.67, "band_gap_eV": 0.14, "gap_is_direct": true, "least_direct_gap_eV": 0.14, "density_g_per_cm3": 2.04, "volume_Å3_per_atom": 13.95, "magnetic_order": "antiferromagnetic", "kind_of_order_is_decided_in_this_method": true, "net_moment_μB_per_formula_unit": 0.0, "covalent_groups_of_non_metals_per_formula_unit": {"C10H8S8": 1, "C2O4": 1}, "dimensions_of_bonding": 1, "is_polar": false, "nearest_neighbours_Å": {"H–C": 1.09, "C–O": 1.25, "C–C": 1.37, "C–S": 1.72, "Fe–O": 2.04, "Fe–Cl": 2.26}, "neighbours": {"Fe": "4 O at 2.04 to 2.17 Å and 2 Cl at 2.26 Å [FeO₄Cl₂ octahedron, angles 78 to 100°]", "H1, H2, H3, H4, H5, H6, H7 and H8": "1 C at 1.09 Å", "C1, C3, C5 and C10": "2 H at 1.09 Å (109° apart), 1 C at 1.51 Å and 1 S at 1.81 Å (C–C–S 112 to 115°)", "C2 and C12": "2 O at 1.25 to 1.26 Å (127° apart) and 1 C at 1.53 to 1.54 Å", "C4, C6, C7, C8, C9 and C11": "1 C at 1.37 to 1.38 Å and 2 S at 1.72 to 1.74 Å", "O1, O2, O3 and O4": "1 C at 1.25 to 1.26 Å and 1 Fe at 2.04 to 2.17 Å (C–O–Fe 112 to 116°)", "S1, S2, S3, S4, S5, S6, S7 and S8": "2 C at 1.72 to 1.81 Å (95 to 102° apart)", "Cl1 and Cl2": "1 Fe at 2.26 Å"}, "lowest_mixture_of_other_formulas": [{"formula": "(H3O)Cl·2H2O", "space_group": "Cc", "share_of_atoms": 0.359, "formation_energy_eV_per_atom": -1.036, "structure_is_from": "the Materials Project"}, {"formula": "C", "share_of_atoms": 0.335}, {"formula": "S", "share_of_atoms": 0.188}, {"formula": "FeS2", "space_group": "Pnnm", "share_of_atoms": 0.061, "formation_energy_eV_per_atom": -0.57, "structure_is_from": "the Materials Project"}, {"formula": "FeCl3", "space_group": "R-3", "share_of_atoms": 0.033, "formation_energy_eV_per_atom": -1.153, "structure_is_from": "the Materials Project"}, {"formula": "CO2", "space_group": "Pa-3", "share_of_atoms": 0.025, "formation_energy_eV_per_atom": -1.384, "structure_is_from": "the Materials Project"}], "energy_above_that_mixture_meV_per_atom": 231}, "measured": ["Measured at 170 K: a = 8.896 Å, b = 11.401 Å, c = 11.427 Å, α = 112.06°, β = 103.77° and γ = 100.33° (Zhang et al., Dalton transactions, 2016; COD 7039590). The relaxed volume is 1.9% smaller. In the measured cell, the relaxed fractional coordinates put every atom but H within 0.10 Å of its measured place, and every H within 0.22 Å. A measured place of H is often rough, above all where it was found with X-rays, which hardly see H and put it too near the atom that it is bonded to.", "Measured: volume 14.22 Å³/atom (170 K, diffraction)."], "structure": {"cell": {"a": 8.871, "b": 11.316, "c": 11.31, "alpha": 111.87, "beta": 103.59, "gamma": 100.62}, "sites": [["Fe", "2i", 0.1761, 0.376, 0.3509], ["H", "2i", 0.0376, 0.6144, 0.1276], ["H", "2i", 0.1248, 0.6839, 0.306], ["H", "2i", 0.1327, 0.4923, 0.771], ["H", "2i", 0.1541, 0.3363, 0.6727], ["H", "2i", 0.1666, 0.0877, 0.4871], ["H", "2i", 0.2261, 0.1641, 0.6661], ["H", "2i", 0.426, 0.2624, 0.5784], ["H", "2i", 0.4619, 0.1064, 0.5068], ["C", "2i", 0.0221, 0.6722, 0.223], ["C", "2i", 0.0456, 0.568, 0.5068], ["C", "2i", 0.1347, 0.3943, 0.7661], ["C", "2i", 0.1421, 0.181, 0.8718], ["C", "2i", 0.2563, 0.1032, 0.5803], ["C", "2i", 0.2779, 0.2903, 0.9328], ["C", "2i", 0.3466, 0.129, 0.0319], ["C", "2i", 0.3967, 0.9695, 0.7079], ["C", "2i", 0.4213, 0.0709, 0.1071], ["C", "2i", 0.4245, 0.1695, 0.5871], ["C", "2i", 0.4687, 0.9206, 0.225], ["C", "2i", 0.4873, 0.4912, 0.5615], ["O", "2i", 0.0072, 0.6667, 0.5749], ["O", "2i", 0.1494, 0.569, 0.449], ["O", "2i", 0.3447, 0.4408, 0.5517], ["O", "2i", 0.3867, 0.4719, 0.3387], ["S", "2i", 0.0414, 0.8416, 0.244], ["S", "2i", 0.1514, 0.052, 0.9186], ["S", "2i", 0.2273, 0.9381, 0.5732], ["S", "2i", 0.3088, 0.4358, 0.911], ["S", "2i", 0.3221, 0.9168, 0.0905], ["S", "2i", 0.3913, 0.8475, 0.7672], ["S", "2i", 0.4241, 0.7778, 0.2502], ["S", "2i", 0.439, 0.2855, 0.0508], ["Cl", "2i", 0.0251, 0.3427, 0.1442], ["Cl", "2i", 0.2093, 0.1716, 0.3011]], "relaxed_in": "r²SCAN+rVV10", "before_relaxation": {"source": "a measured one from the Crystallography Open Database", "space_group": "P-1", "cell": {"a": 8.896, "b": 11.401, "c": 11.427, "alpha": 112.06, "beta": 103.77, "gamma": 100.33}, "sites": [["Fe", "2i", 0.1771, 0.3756, 0.355], ["H", "2i", 0.0262, 0.6178, 0.1272], ["H", "2i", 0.1128, 0.6709, 0.2848], ["H", "2i", 0.1275, 0.4779, 0.7652], ["H", "2i", 0.1513, 0.3359, 0.691], ["H", "2i", 0.1756, 0.093, 0.4979], ["H", "2i", 0.2303, 0.1571, 0.6577], ["H", "2i", 0.422, 0.2445, 0.5702], ["H", "2i", 0.4559, 0.1037, 0.5188], ["C", "2i", 0.0202, 0.6706, 0.2164], ["C", "2i", 0.0443, 0.5673, 0.5051], ["C", "2i", 0.1357, 0.3956, 0.7732], ["C", "2i", 0.1447, 0.1828, 0.8756], ["C", "2i", 0.2547, 0.0999, 0.5793], ["C", "2i", 0.2796, 0.2898, 0.9356], ["C", "2i", 0.3491, 0.1301, 0.0332], ["C", "2i", 0.3958, 0.9692, 0.7087], ["C", "2i", 0.424, 0.0718, 0.108], ["C", "2i", 0.4239, 0.1664, 0.5886], ["C", "2i", 0.4712, 0.9236, 0.2251], ["C", "2i", 0.4885, 0.4926, 0.5619], ["O", "2i", 0.0035, 0.665, 0.5698], ["O", "2i", 0.1478, 0.5665, 0.4476], ["O", "2i", 0.3465, 0.4409, 0.5519], ["O", "2i", 0.385, 0.4678, 0.339], ["S", "2i", 0.0395, 0.8394, 0.2392], ["S", "2i", 0.155, 0.0541, 0.921], ["S", "2i", 0.2269, 0.9369, 0.5733], ["S", "2i", 0.3082, 0.4354, 0.9156], ["S", "2i", 0.3241, 0.9194, 0.0912], ["S", "2i", 0.3889, 0.848, 0.7678], ["S", "2i", 0.4266, 0.7808, 0.2495], ["S", "2i", 0.4417, 0.2845, 0.0516], ["Cl", "2i", 0.0221, 0.3378, 0.1494], ["Cl", "2i", 0.2097, 0.1718, 0.302]]}}, "notes_on_the_results": {"notes": ["DFT reaches this structure both by itself and after a learned potential has taken the relaxation's first steps. No distortion of lower symmetry was looked for, except any that an order of spins or orbitals brings, so the crystal may be unstable against one.", "The strongest bonds, judged by their lengths, form chains and separate C₁₀H₈S₈ groups, and the shortest contact between those is H–H at 2.14 Å. That joins two of one kind of part, and not parts of different kinds. Between atoms other than H it is C–C at 3.15 Å.", "The formation energy is relative to ferromagnetic bcc Fe, H₂ molecules, graphite, O₂ molecules, orthorhombic S₈ and Cl₂ molecules.", "The FeS₂ in the mixture lies 7 meV per atom below its usual form, which is in space group Pa-3 (COD 7700358).", "The band gap is direct, at the zone-boundary point k = (0.5, 0, −0.5). Here k is in the reciprocal axes of the conventional cell."]}, "run_times": {"relaxation_and_ground_state": ["The learned potential PET-OMat, first guess at the structure, which DFT may not use (70 atoms): 44 s on 4 vCPUs (AMD EPYC).", "r²SCAN+rVV10 single point, 27 runs: from 14 s (70 atoms, 18 k-points, light settings) to 84 s (70 atoms, 64 k-points, spin-polarised) on 16 vCPUs (AMD EPYC), summing to 17 min.", "r²SCAN+rVV10 relaxation, 5 runs (70 atoms, spin-polarised): from 61 s (12 k-points, 9 steps) to 4.8 min (24 k-points, 18 steps) on 16 vCPUs (AMD EPYC), summing to 12 min.", "r²SCAN+rVV10 single point with band energies, 2 runs (70 atoms, 48 k-points, spin-polarised): 1.8 min (bands at 7 k-points) and 4.9 min (bands at 116 k-points) on 16 vCPUs (AMD EPYC).", "Together these used 9.5 vCPU-hours."]}}